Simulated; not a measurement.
{"material": "amorphous SiO₂/largely crystalline HfO₂ with an oxide layer of 75% Y and 25% Eu", "family": "dipole layers between amorphous silica and largely crystalline hafnia", "design": {"dopant": "Y", "codopant": "Eu", "share": 25}, "added_cations_1e14_per_cm2": {"Eu": 1.81, "Y": 5.44}, "method": "Learned potentials made this structure. NEP89 quenched the two films, and PET-MAD relaxed them, and then, with every mass set to 25 u, melted the middle of the stack at 5000 K, held it at 3200 K for 4.5 ps, cooled it to 1400 K in 9 ps and then to 100 K, and relaxed it. r²SCAN in VASP at 420 eV (PAW, Γ point, dipole correction) then relaxed it for up to 12 steps, towards 0.12 eV/Å. Atoms tagged 0 stayed where the potentials put them, and those tagged 2 moved as one body. A threshold shift is the vacuum step of a blank, which is the same stack with a layer of HfO₂, less this stack's. The learned potential is poor for open 4f shells, so it melted Y in place of Eu, and only the DFT relaxation tells the two apart. There Eu is trivalent, with its 4f electrons held in the core, so their levels are left out of the gap. Our DFT code has no PAW file of Eu, Gd or Yb with 4f in the core, so VASP calculated these cells. The undoped ones are our DFT code's.", "check_against_measurements": "This method missed its check: for six elements, differences between mean shifts were 0.32 V off, where 0.25 was allowed and predicting no change gives 0.44. That supports a large change's direction, and not its size. The other quantities are unchecked. No measured shift was compared for Eu. Measured with Y alone, in other stacks: −0.14 V for 0.1 nm of its oxide, and −0.22 V for 0.7 nm (Zheng et al., IEEE Transactions on Electron Devices, 2022).", "limits": "There is no silicon channel, gate metal or fixed charge, and the layer was put at the interface by hand. The potentials have no explicit long-range electrostatics. PET-MAD's energies favour large dipoles more than r²SCAN's do, so it probably exaggerates differences between layers. The slab's free faces can set its gap. The melt's height is fixed by an assumed volume for each oxide, which the added thickness mostly repeats.", "note": "This is one small glass. Its step scatters from glass to glass by 0.6 to 1.2 V, depending on the layer, so only the mean of many is a prediction. A state's shares are of its weight inside VASP's PAW spheres, and another division would give other shares.", "zero_of_the_shifts": "The blank only adds HfO₂ to HfO₂, which should shift nothing, yet its vacuum step lies 0.26 ± 0.05 V from that of the stack with no layer, for an unknown cause. So the zero of these shifts is unsure by about that much, and those from the blank were mostly more negative than the measured ones.", "threshold_shift_of_all_cells_V": {"mean": -0.601, "standard_error": 0.073, "cells": 128, "mean_from_the_stack_with_no_layer": -0.336}, "r2SCAN": {"vacuum_step_hafnia_less_silica_eV": -0.746, "slab_gap_eV": 4.49, "highest_filled_state_shares": {"O": 0.94, "Si": 0.0, "Hf": 0.05, "Y": 0.01, "Eu": 0.0}, "lowest_empty_state_shares": {"O": 0.26, "Si": 0.05, "Hf": 0.38, "Y": 0.25, "Eu": 0.06}, "threshold_shift_V": -1.115, "largest_force_left_eV_per_angstrom": 0.118, "dopants": {"Eu": {"effective_coordination_number": 5.49, "oxygen_bond_angstrom": 2.335, "share_of_its_oxygens_on_Si": 0.6, "share_of_its_oxygens_on_Hf": 0.4}, "Y": {"effective_coordination_number": 5.34, "oxygen_bond_angstrom": 2.243, "share_of_its_oxygens_on_Si": 0.4, "share_of_its_oxygens_on_Hf": 0.6}}, "Si_O_Si_bridges": 42, "oxygens_on_one_Si": 12, "O_O_bonds": 0}, "structure_from_the_learned_potentials": {"cell_angstrom": [10.5, 10.5, 28.0], "elements": "O O O O Si O Si O O O O O Si O O Si Si Si O Si Si O O O Si O Si O O Si O O O Si O O O O O Si Si O O Si O O O O O Si Si O O O O O O Si Si O Si O O O Si Si O O Si O O Si O Hf Hf O O O O O O O O O O O O Hf O O Hf Hf O O O Hf Hf O O Hf O Hf Hf O Hf Hf Hf Hf O O Hf O Hf O O O O O O O O O O Hf O O O O Hf Hf Hf Hf O O O O Hf O Hf O O Hf O O O Y O Eu Y Eu O Y O O Y O O O O O O Y O Y", "tags": "01001111001000010100011011110001001000001110110010001011111100011010110121211222221112211222122211121112112111222212111121112122211212222221211111111111111111111111", "positions_angstrom": [[7.958, 3.794, 7.4], [6.244, 8.833, 9.834], [5.118, 6.359, 5.1], [9.864, 5.05, 5.849], [2.931, 9.623, 9.371], [0.913, 2.795, 9.603], [3.704, 3.834, 10.606], [8.242, 9.11, 11.415], [9.252, 0.925, 7.551], [0.346, 1.408, 5.418], [4.9, 4.942, 10.943], [6.62, 9.999, 7.414], [1.799, 3.466, 8.362], [5.679, 4.941, 7.189], [5.818, 0.955, 5.241], [0.285, 7.13, 11.617], [1.825, 1.175, 6.096], [8.0, 7.508, 11.593], [1.164, 7.209, 6.307], [4.845, 2.131, 5.792], [5.746, 4.946, 5.556], [6.627, 3.593, 9.429], [6.129, 10.46, 12.06], [1.703, 10.051, 6.102], [0.906, 1.326, 10.37], [3.122, 8.665, 10.683], [7.931, 3.849, 13.319], [7.25, 3.91, 11.851], [5.318, 7.782, 7.43], [0.31, 5.913, 6.881], [3.46, 8.271, 5.755], [2.638, 3.589, 11.728], [8.858, 8.914, 8.58], [5.643, 9.071, 8.363], [2.916, 9.839, 13.148], [2.117, 8.838, 8.18], [7.311, 4.863, 5.091], [4.976, 3.59, 5.04], [1.847, 2.175, 7.384], [2.095, 8.552, 6.582], [9.325, 7.48, 9.134], [7.498, 2.37, 13.865], [7.674, 0.523, 9.761], [9.296, 1.217, 5.922], [9.529, 3.904, 13.464], [3.22, 3.879, 9.068], [4.357, 10.012, 8.681], [9.771, 6.56, 7.906], [8.171, 6.812, 10.112], [6.4, 3.652, 7.873], [5.002, 7.804, 5.83], [8.697, 2.614, 5.346], [0.09, 7.681, 10.123], [8.28, 0.032, 5.372], [10.259, 0.341, 9.812], [6.401, 0.642, 15.429], [1.108, 8.35, 12.383], [8.979, 0.042, 8.879], [6.971, 9.968, 10.797], [3.462, 7.158, 12.938], [6.719, 10.214, 5.777], [3.318, 1.574, 5.518], [5.481, 2.404, 7.302], [0.954, 1.357, 11.982], [6.174, 2.095, 14.762], [8.514, 4.124, 5.904], [2.334, 0.541, 9.942], [6.064, 8.851, 5.152], [6.026, 3.719, 10.876], [6.716, 7.408, 12.524], [1.253, 4.799, 7.613], [2.828, 8.481, 12.29], [6.134, 2.347, 21.137], [3.501, 9.52, 18.794], [7.598, 2.345, 22.529], [6.725, 5.873, 17.358], [2.291, 4.016, 19.187], [0.88, 5.848, 21.14], [0.881, 9.352, 21.136], [0.883, 2.35, 21.146], [8.856, 9.36, 20.939], [3.645, 7.601, 22.895], [7.539, 0.608, 19.114], [4.81, 0.618, 19.294], [6.035, 7.812, 15.294], [6.451, 4.093, 22.959], [3.608, 9.362, 20.94], [0.81, 0.58, 17.513], [9.521, 5.907, 17.079], [3.643, 4.099, 22.906], [5.021, 7.596, 21.43], [7.603, 5.844, 22.528], [9.968, 4.117, 19.28], [1.206, 7.6, 22.948], [8.859, 2.348, 20.947], [5.015, 0.598, 21.429], [3.713, 3.223, 15.597], [2.261, 0.732, 18.987], [4.48, 7.538, 18.984], [10.265, 0.6, 21.431], [10.083, 0.692, 19.267], [6.062, 7.849, 17.357], [8.646, 9.393, 18.84], [6.456, 7.595, 22.955], [3.5, 5.613, 18.802], [0.358, 9.434, 14.125], [7.603, 9.349, 22.525], [3.387, 2.376, 18.821], [7.523, 4.113, 19.058], [0.721, 4.648, 15.264], [2.353, 5.848, 22.525], [6.13, 9.347, 21.14], [2.352, 2.349, 22.534], [8.891, 4.099, 22.902], [7.325, 2.334, 17.332], [1.199, 0.597, 22.958], [10.071, 2.313, 17.11], [4.88, 3.998, 19.324], [9.944, 7.611, 19.264], [7.322, 9.396, 17.21], [8.89, 0.597, 22.904], [2.015, 9.276, 17.513], [3.903, 4.84, 14.412], [6.076, 3.967, 17.599], [6.448, 0.598, 22.954], [7.394, 7.681, 18.996], [3.641, 0.6, 22.902], [1.202, 4.101, 22.96], [10.268, 7.6, 21.427], [6.18, 0.607, 17.593], [8.443, 5.917, 18.83], [10.267, 4.097, 21.434], [1.926, 6.242, 17.861], [8.858, 5.85, 20.943], [8.895, 7.601, 22.896], [3.61, 5.845, 20.943], [2.352, 9.352, 22.524], [3.608, 2.352, 20.948], [5.015, 4.094, 21.434], [4.121, 4.752, 17.063], [6.132, 5.843, 21.143], [8.744, 2.382, 18.804], [9.914, 9.614, 17.301], [9.012, 9.773, 14.006], [1.026, 5.775, 11.734], [6.908, 9.5, 13.954], [2.235, 2.725, 14.185], [0.195, 2.463, 14.787], [5.404, 6.289, 13.894], [3.176, 1.455, 12.562], [4.712, 2.148, 17.261], [2.076, 4.938, 13.371], [7.429, 5.161, 14.126], [9.342, 7.012, 12.453], [9.467, 5.887, 14.821], [4.818, 2.567, 10.966], [0.276, 7.703, 15.046], [0.847, 0.407, 15.357], [4.797, 9.513, 17.297], [2.193, 2.508, 16.961], [5.899, 3.489, 15.554], [0.803, 4.295, 17.573], [4.692, 1.983, 14.096], [0.523, 7.719, 17.288]]}, "structure_after_r2SCAN": {"cell_angstrom": [10.5, 10.5, 28.0], "elements": "O O O O Si O Si O O O O O Si O O Si Si Si O Si Si O O O Si O Si O O Si O O O Si O O O O O Si Si O O Si O O O O O Si Si O O O O O O Si Si O Si O O O Si Si O O Si O O Si O Hf Hf O O O O O O O O O O O O Hf O O Hf Hf O O O Hf Hf O O Hf O Hf Hf O Hf Hf Hf Hf O O Hf O Hf O O O O O O O O O O Hf O O O O Hf Hf Hf Hf O O O O Hf O Hf O O Hf O O O Y O Eu Y Eu O Y O O Y O O O O O O Y O Y", "tags": "01001111001000010100011011110001001000001110110010001011111100011010110121211222221112211222122211121112112111222212111121112122211212222221211111111111111111111111", "positions_angstrom": [[7.958, 3.794, 7.4], [6.257, 8.825, 9.828], [5.118, 6.359, 5.1], [9.864, 5.05, 5.849], [2.941, 9.607, 9.379], [0.938, 2.78, 9.611], [3.737, 3.781, 10.551], [8.265, 9.048, 11.442], [9.252, 0.925, 7.551], [0.346, 1.408, 5.418], [4.891, 4.923, 10.892], [6.62, 9.999, 7.414], [1.799, 3.466, 8.362], [5.679, 4.941, 7.189], [5.818, 0.955, 5.241], [0.381, 7.023, 11.543], [1.825, 1.175, 6.096], [8.074, 7.425, 11.57], [1.164, 7.209, 6.307], [4.845, 2.131, 5.792], [5.746, 4.946, 5.556], [6.671, 3.627, 9.418], [6.178, 10.388, 12.11], [1.703, 10.051, 6.102], [0.926, 1.323, 10.414], [3.203, 8.645, 10.675], [8.097, 3.854, 13.237], [7.233, 3.957, 11.868], [5.318, 7.782, 7.43], [0.31, 5.913, 6.881], [3.46, 8.271, 5.755], [2.683, 3.47, 11.662], [8.858, 8.914, 8.58], [5.643, 9.071, 8.363], [2.861, 9.718, 13.182], [2.117, 8.838, 8.18], [7.311, 4.863, 5.091], [4.976, 3.59, 5.04], [1.847, 2.175, 7.384], [2.095, 8.552, 6.582], [9.341, 7.483, 9.123], [7.747, 2.334, 13.755], [7.701, 0.494, 9.797], [9.296, 1.217, 5.922], [9.694, 3.925, 13.258], [3.245, 3.855, 9.019], [4.357, 10.012, 8.681], [9.771, 6.56, 7.906], [8.194, 6.786, 10.07], [6.4, 3.652, 7.873], [5.002, 7.804, 5.83], [8.697, 2.614, 5.346], [0.126, 7.654, 10.087], [8.28, 0.032, 5.372], [10.285, 0.346, 9.818], [6.701, 0.575, 15.332], [1.208, 8.216, 12.319], [9.0, 0.043, 8.891], [6.998, 9.922, 10.818], [3.603, 7.091, 12.922], [6.719, 10.214, 5.777], [3.318, 1.574, 5.518], [5.481, 2.404, 7.302], [0.976, 1.338, 12.032], [6.43, 2.016, 14.658], [8.514, 4.124, 5.904], [2.349, 0.515, 9.984], [6.064, 8.851, 5.152], [6.053, 3.738, 10.855], [6.798, 7.292, 12.489], [1.253, 4.799, 7.613], [2.91, 8.374, 12.268], [6.464, 2.258, 21.002], [3.818, 9.447, 18.68], [7.929, 2.256, 22.395], [7.029, 5.801, 17.264], [2.611, 3.94, 19.064], [1.211, 5.758, 21.005], [1.212, 9.263, 21.002], [1.214, 2.261, 21.012], [9.187, 9.271, 20.804], [3.975, 7.512, 22.761], [7.87, 0.532, 18.989], [5.137, 0.538, 19.18], [6.336, 7.754, 15.251], [6.781, 4.004, 22.824], [3.938, 9.272, 20.805], [1.124, 0.488, 17.405], [9.823, 5.816, 17.001], [3.974, 4.01, 22.772], [5.351, 7.506, 21.295], [7.934, 5.755, 22.394], [10.287, 4.014, 19.159], [1.536, 7.511, 22.814], [9.19, 2.259, 20.812], [5.345, 0.508, 21.294], [3.97, 3.128, 15.512], [2.593, 0.648, 18.852], [4.798, 7.45, 18.867], [10.595, 0.511, 21.297], [10.408, 0.598, 19.148], [6.374, 7.777, 17.308], [8.969, 9.316, 18.72], [6.787, 7.506, 22.82], [3.798, 5.516, 18.672], [0.658, 9.364, 14.075], [7.934, 9.26, 22.391], [3.705, 2.295, 18.711], [7.843, 4.026, 18.928], [0.891, 4.524, 15.125], [2.684, 5.758, 22.391], [6.461, 9.258, 21.005], [2.682, 2.26, 22.399], [9.221, 4.01, 22.768], [7.627, 2.259, 17.22], [1.53, 0.508, 22.823], [10.365, 2.198, 16.993], [5.199, 3.922, 19.193], [10.266, 7.521, 19.149], [7.629, 9.324, 17.113], [9.221, 0.508, 22.769], [2.323, 9.171, 17.435], [4.088, 4.728, 14.301], [6.39, 3.892, 17.483], [6.778, 0.508, 22.82], [7.722, 7.605, 18.894], [3.972, 0.511, 22.768], [1.533, 4.012, 22.826], [10.599, 7.511, 21.292], [6.492, 0.533, 17.499], [8.75, 5.828, 18.734], [10.598, 4.008, 21.3], [2.255, 6.119, 17.673], [9.188, 5.761, 20.808], [9.226, 7.512, 22.761], [3.941, 5.756, 20.808], [2.683, 9.263, 22.389], [3.939, 2.263, 20.813], [5.346, 4.005, 21.299], [4.446, 4.677, 16.938], [6.462, 5.754, 21.009], [9.059, 2.297, 18.68], [10.23, 9.519, 17.186], [9.33, 9.824, 13.907], [1.196, 5.706, 11.613], [7.225, 9.416, 13.929], [2.46, 2.634, 14.131], [0.324, 2.302, 14.541], [5.579, 6.223, 13.932], [3.363, 1.342, 12.515], [5.027, 2.065, 17.156], [2.234, 4.866, 13.304], [7.635, 5.132, 14.122], [9.44, 6.915, 12.378], [9.675, 5.819, 14.781], [4.891, 2.541, 10.898], [0.492, 7.619, 14.958], [1.167, 0.324, 15.294], [5.116, 9.441, 17.201], [2.522, 2.44, 16.887], [6.156, 3.414, 15.442], [1.098, 4.181, 17.434], [4.931, 1.878, 14.035], [0.842, 7.613, 17.192]]}, "run_times": ["melt and quench of 2 cells with the learned potential PET-MAD, 64 runs (164 atoms): 2,312 to 5,777 s each on 4 vCPUs (AMD EPYC, Intel Xeon).", "r²SCAN relaxation in VASP, 128 runs (164 atoms): 1,114 to 4,416 s each on 16 vCPUs (AMD EPYC, Intel Xeon).", "HSE06 single point in VASP, 4 runs (164 atoms): 1,417 to 2,151 s each on 16 vCPUs (AMD EPYC)."]}